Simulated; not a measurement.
{"formula": "LaAu", "space_group": "Pnma", "property": "relaxed structure and ground state", "method": {"name": "HSEsol", "program": "dft", "in_general": "The crystal is relaxed with density functional theory in a plane-wave PAW code, using HSEsol, a hybrid of PBEsol with a quarter of exact exchange at short range, with spin. DFT starts from a learned potential's guess (PET-MAD or PET-OMat) where that lies near the starting structure, and from the starting structure too where the guess goes far. A few collinear magnetic orders are tried wherever a moment survives, and the relaxation keeps the starting symmetry unless such an order lowers it. All this is at 0 K, for perfectly ordered crystals, without zero-point energy, spin–orbit coupling, a Hubbard U or long-range dispersion forces. Here r²SCAN relaxes each crystal first and searches its magnetic orders. HSEsol then relaxes it again on a coarser k-mesh, and its energy is corrected to the usual mesh by the change that r²SCAN shows between the two. In HSE06, where we tested it, that leaves an error of about 2 meV per atom in an insulator, and up to 20 in a metal. Where both functionals give a crystal no moments and a gap of over 0.15 eV, and r²SCAN shows that the coarser mesh displaces its structure, that is corrected in the same way.", "caveats": ["HSEsol keeps HSE06's screening length, which HSE06's authors chose partly by its agreement with 13 solids' measured band gaps."]}, "notes": ["HSEsol began from r²SCAN's result, and ran on a coarser k-mesh. Its energy is corrected to the usual mesh by the change that r²SCAN shows between the two, which in a metal leaves it uncertain by 5 to 20 meV per atom."], "structure": {"cell": {"a": 7.61, "b": 4.879, "c": 5.798}, "sites": [["La", "4c", 0.1862, 0.25, 0.1367], ["Au", "4c", 0.0376, 0.25, 0.6418]], "relaxed_in": "HSEsol", "starting_structure": "a calculated one from the Materials Project", "before_relaxation": {"space_group": "Pnma", "cell": {"a": 7.651, "b": 4.894, "c": 5.885}, "sites": [["La", "4c", 0.1878, 0.25, 0.147], ["Au", "4c", 0.0399, 0.25, 0.6513]]}}, "values": {"volume_Å3_per_atom": 26.91, "density_g_per_cm3": 10.36, "formation_energy_eV_per_atom": -0.825, "band_gap_eV": 0.0, "magnetic_order": "none"}, "notes_on_the_results": {"notes": ["Relaxed LaAu: space group Pnma, 8 atoms in the primitive cell, 26.91 Å³ per atom, 10.36 g/cm³", "Neighbours: La has 7 Au at 3.08 to 3.24 Å and 8 La (4 at 3.91, 2 at 4.03 and 2 at 4.06 Å). Au has 2 Au at 3.00 Å and 7 La at 3.08 to 3.24 Å.", "Formation energy: −0.825 eV per atom, from double hcp La (space group P6_3/mmc) and fcc Au (space group Fm-3m).", "Magnetism: no moments. No lower state with moments came from a search in r²SCAN.", "r²SCAN had relaxed the crystal to 27.61 Å³ per atom.", "Band gap (HSEsol): none, so it is a metal."]}, "run_times": {"this_calculation": ["r²SCAN single point, 12 runs (8 atoms): from 10 s (144 k-points, light settings) to 41 s (144 k-points, spin-polarised, light settings) on 4 vCPUs, summing to 4.4 min.", "r²SCAN single point, 2 runs (16 atoms, 105 k-points, spin-polarised, light settings): 18 to 22 s each on 16 vCPUs (AMD EPYC).", "r²SCAN relaxation (8 atoms, 180 k-points, 7 steps): 17 s on 16 vCPUs (AMD EPYC).", "HSEsol relaxation (8 atoms, 64 k-points, 8 steps): 5.3 min on 16 vCPUs (AMD EPYC).", "Together these used 2.0 vCPU-hours."]}}